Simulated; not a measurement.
{"formula": "Cu2MgSiS4", "space_group": "Pmn2_1", "property": "relaxed structure and ground state", "method": {"name": "PBE0", "program": "dft", "in_general": "The crystal is relaxed with density functional theory in a plane-wave PAW code, using PBE0, a hybrid functional with a quarter of exact exchange, with spin. DFT starts from a learned potential's guess (PET-MAD or PET-OMat) where that lies near the starting structure, and from the starting structure too where the guess goes far. A few collinear magnetic orders are tried wherever a moment survives, and the relaxation keeps the starting symmetry unless such an order lowers it. All this is at 0 K, for perfectly ordered crystals, without zero-point energy, spin–orbit coupling, a Hubbard U or long-range dispersion forces. Here r²SCAN relaxes each crystal first and searches its magnetic orders. PBE0 then relaxes it again on a coarser k-mesh, and its energy is corrected to the usual mesh by the change that r²SCAN shows between the two. In HSE06, where we tested it, that leaves an error of about 2 meV per atom in an insulator, and up to 20 in a metal. Where both functionals give a crystal no moments and a gap of over 0.15 eV, and r²SCAN shows that the coarser mesh displaces its structure, that is corrected in the same way.", "caveats": ["PBE0 is meant for wide gaps. In our tests, those that it put under 5 eV were 0.5 eV too wide on average, though ZnO's and AgCl's were a little too narrow."]}, "values": {"volume_Å3_per_atom": 18.95, "density_g_per_cm3": 3.37, "formation_energy_eV_per_atom": -0.868, "band_gap_eV": 3.76, "least_direct_gap_eV": 3.76, "magnetic_order": "none"}, "structure": {"cell": {"a": 7.571, "b": 6.464, "c": 6.195}, "sites": [["Cu", "4b", 0.2475, 0.1774, 0], ["Mg", "2a", 0, 0.3456, 0.4891], ["Si", "2a", 0, 0.6777, 0.992], ["S", "2a", 0, 0.3632, 0.8872], ["S", "2a", 0, 0.6925, 0.3365], ["S", "4b", 0.2279, 0.8355, 0.8726]], "relaxed_in": "PBE0", "starting_structure": "a measured one from the Crystallography Open Database", "before_relaxation": {"space_group": "Pmn2_1", "cell": {"a": 7.563, "b": 6.448, "c": 6.179}, "sites": [["Cu", "4b", 0.2474, 0.1775, 0], ["Mg", "2a", 0, 0.3456, 0.4927], ["Si", "2a", 0, 0.6773, 0.9934], ["S", "2a", 0, 0.3632, 0.8857], ["S", "2a", 0, 0.6917, 0.3361], ["S", "4b", 0.2286, 0.8357, 0.8725]]}}, "measured": ["Measured at an unlisted temperature: a = 7.563 Å, b = 6.448 Å and c = 6.179 Å (Liu et al., Journal of Solid State Chemistry, 2013; COD 1562593). The relaxed volume is 0.6% larger. In the measured cell, the relaxed fractional coordinates put every atom within 0.02 Å of its measured place."], "notes_on_the_results": {"notes": ["Relaxed Cu₂MgSiS₄: space group Pmn2_1, 16 atoms in the primitive cell, 18.95 Å³ per atom, 3.37 g/cm³", "Neighbours: Cu has 4 S (2 at 2.32, 1 at 2.33 and 1 at 2.35 Å) [CuS₄ tetrahedron, angles 104 to 112°]. Mg has 4 S (1 at 2.43, 1 at 2.47 and 2 at 2.48 Å) [MgS₄ tetrahedron]. Si has 4 S (1 at 2.13 and 3 at 2.14 Å) [SiS₄ tetrahedron]. S1 has 1 Si at 2.13 Å, 2 Cu at 2.33 Å and 1 Mg at 2.47 Å. S2 has 1 Si at 2.14 Å, 2 Cu at 2.32 Å and 1 Mg at 2.43 Å. S3 has 1 Si at 2.14 Å, 2 Cu at 2.32 and 2.35 Å and 1 Mg at 2.48 Å. The shortest Cu–Mg distance is 3.63 Å, Cu–Si 3.72 Å, Cu–Cu 3.75 Å and Mg–Si 3.75 Å.", "Formation energy: −0.868 eV per atom, from fcc Cu (space group Fm-3m), hcp Mg (space group P6_3/mmc), Si (space group Fd-3m) and orthorhombic S₈ (space group Fddd).", "Magnetism: no moments.", "r²SCAN had relaxed the crystal to 18.63 Å³ per atom.", "Band gap (PBE0): 3.76 eV, direct, at Γ. On this structure r²SCAN's gap is 2.19 eV, and direct. PBE0 is meant for wide gaps. In our tests, those that it put under 5 eV were 0.5 eV too wide on average, though ZnO's and AgCl's were a little too narrow."]}, "run_times": {"this_calculation": ["r²SCAN single point, 4 runs (16 atoms): from 7 s (3×3×3 k-mesh) to 33 s (150 k-points) on 4 vCPUs, summing to 75 s.", "r²SCAN relaxation (16 atoms, 36 k-points, 5 steps): 18 s on 4 vCPUs (Intel Xeon 6975P-C).", "PBE0 relaxation (16 atoms, 3×3×3 k-mesh, 5 steps): 47 s on 16 vCPUs (AMD EPYC).", "r²SCAN single point with band energies (16 atoms, 36 k-points, bands at 72 k-points): 12 s on 16 vCPUs (AMD EPYC).", "r²SCAN single point with band energies (16 atoms, 36 k-points, bands at 4 k-points): 11 s on 4 vCPUs (AMD EPYC).", "PBE0 single point with band energies (16 atoms, 36 k-points, bands at 2 k-points): 26 s on 16 vCPUs (AMD EPYC).", "Together these used 30 vCPU-minutes."]}}